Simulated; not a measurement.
{"property": "XPS core-level shifts at a defect", "host": "monoclinic ZrO₂", "formula": "ZrO2", "space_group": "P2_1/c", "defect": "Al on a site of Zr next to Sr on a site of Zr", "symbol": "Al_Zr–Sr_Zr(-3)", "charge": -3, "series": ["Core-level shifts of Al in monoclinic ZrO₂", "Core-level shifts of Sr in monoclinic ZrO₂", "Core-level shifts of the host's atoms around a guest on a site of Zr next to Sr on a site of Zr in monoclinic ZrO₂"], "method": "Every value is calculated by DFT, and not measured, in the plane-wave PAW program VASP 6.6.1. The cell has 144 sites, on a lattice from r²SCAN in our DFT code, with one mean-value k-point, a cutoff of 410 eV and the PAW files Al_GW, O, Sr_sv and Zr_sv. The start is the lowest state of this charge in an earlier search of many sites, shapes and spins, in r²SCAN and HSE06. Its relaxation is in the meta-GGA r²SCAN, as a closed shell. That state's bonds, charges and core levels are used to choose at most three atoms, within 5.5 Å of the defect. On that structure, r²SCAN, the screened hybrid HSE06 and the GGA PBEsol give each one's binding energy as the difference of two total energies (ΔSCF), without and with a whole core hole. Its electron leaves the cell, the valence electrons relax, and the atoms and the other core electrons are held. The hole has no spin, and there is no spin–orbit coupling. Such an energy holds a constant of the PAW file, so only its shift is given, from a reference in the same supercell. Our own code aligns each cell with the perfect one by its far atoms' core levels, and takes out the potential of a charged defect's images, as Kumagai and Oba's point charges (Phys. Rev. B 89, 195205) in the crystal's calculated static permittivity. Bader charges are from critic2, with the smooth valence density summed in the whole density's basins, so they can differ from all-electron ones. The warm-ups start from neutral atoms' density, which in a charged cell draws a harmless warning from VASP's mixer (BRMIX).", "definitions": "A positive shift is to a higher binding energy. It's that between two peaks of one sample, with one Fermi level, in the limit of few defects. A defect that moves the Fermi level also moves all the peaks together, which isn't counted. A charged defect's own potential is counted, with no screening by free carriers or by a nearby defect of the other sign. The initial-state part is from the Kohn–Sham core level in the ground state, and the screening part is the rest, which is negative where the electrons screen the hole better than at the reference. The final state is the one that an SCF with a closed shell reached, and there are no satellites, widths or intensities. Few atoms lie beside a dilute defect, so a shift doesn't show that its peak could be seen. A small v is a vacancy.", "lab_check": "This method missed its lab check, whose mark was a mean miss of 25%. On 36 shifts of a host's atom with one or two known bonds changed, r²SCAN's mean miss was 0.63 eV, or 56% of the measured shifts' mean size (59% in HSE06 and 52% in PBEsol). Of the 34 that were measured at 0.3 eV or more, it gave 33 the right sign and 1 almost no shift, but it gave the smaller shift of Si–H in silicon the wrong sign. All are lines of O, C, Si, Ge or As, so no metal's line was checked, and none was measured at a lone defect in a bulk crystal. They are of the same bond at a surface, at an interface or in a film, where its strain, screening and charge differ. Our shift was too large in 13 of the 14 where our defect was charged (mostly O–H), and too small in 15 of the 22 where it was neutral. On 6 shifts between two forms of a guest, mostly in heavily doped or implanted samples, r²SCAN's mean miss was 2.55 eV (89%), with every sign right. Most of that miss is from two shifts in SiO₂ between forms of opposite charge, which it made about 2.5 times too large.", "known_error": "In our tests in r²SCAN, a cell about twice as large moved 35 shifts at 16 charged defects by a mean 0.02 eV (1.5% of their mean size) and at most 0.08, and 12 shifts at 6 neutral ones by a mean 0.04 eV (6%) and at most 0.15, at a deep defect in silicon. A cutoff of 600 eV with harder PAW files for the light elements moved 20 shifts by a mean 0.01 eV (0.7%). Like atoms' core levels in the perfect cells differ by up to 0.04 eV, and mostly by under 0.01, so a shift of under 0.1 eV means little. Searching 61 defects again, with three times the random moves, found a lower state at 7 of their 183 stable charges (4%).", "notes": ["In our tests on a few gas molecules, the frozen core of this PAW file for Al put two Al 2p shifts a mean 0.15 eV (12%) off all-electron ΔSCF's in PySCF."], "lines": [{"line": "Al 2p", "atom": "Al1", "which": "the defect's own Al", "neighbours_in_r²SCAN": "6 O at 1.81 to 2.17 Å", "Bader_charge_in_r²SCAN_e": 2.52, "against": "the line of Al_Zr(-1) in the same crystal", "shift_eV": {"r²SCAN": -0.63, "HSE06": -0.65, "PBEsol": -0.61}, "agreement_between_methods": "The three methods agree on the sign. They span 0.04 eV, or 6% of their mean size.", "parts_in_r²SCAN_eV": {"initial_state": -0.65, "screening": 0.02}, "alignment_and_images_included_in_r²SCAN_eV": -0.34, "reference_sites_in_r²SCAN": [{"neighbours": "6 O at 1.86 to 2.14 Å", "Bader_charge_e": 2.52}]}, {"line": "Sr 3d", "atom": "Sr2", "which": "the defect's own Sr", "neighbours_in_r²SCAN": "7 O at 2.30 to 2.57 Å", "Bader_charge_in_r²SCAN_e": 1.58, "against": "the line of Sr_Zr(-2) in the same crystal", "shift_eV": {"r²SCAN": 0.22, "HSE06": 0.22, "PBEsol": 0.2}, "agreement_between_methods": "The three methods agree on the sign. They span 0.02 eV, or 9% of their mean size.", "parts_in_r²SCAN_eV": {"initial_state": 0.19, "screening": 0.03}, "alignment_and_images_included_in_r²SCAN_eV": -0.22, "reference_sites_in_r²SCAN": [{"neighbours": "7 O at 2.28 to 2.47 Å", "Bader_charge_e": 1.58}]}, {"line": "O 1s", "atom": "O3", "which": "the O whose bonds the defect changes most, or one of several such, which is on or near a site of its own, 1.8 Å from the nearest part of the defect", "neighbours_in_r²SCAN": "1 Al at 1.81 Å, 1 Zr at 2.02 Å and 1 Sr at 2.39 Å", "Bader_charge_in_r²SCAN_e": -1.44, "against": "the line of O on the same kind of site in the perfect crystal", "shift_eV": {"r²SCAN": -1.26, "HSE06": -1.33, "PBEsol": -1.22}, "shift_from_the_mean_line_of_all_its_sites_eV": {"r²SCAN": -1.48, "HSE06": -1.58, "PBEsol": -1.44}, "agreement_between_methods": "The three methods agree on the sign. They span 0.11 eV, or 9% of their mean size.", "parts_in_r²SCAN_eV": {"initial_state": -1.51, "screening": 0.25}, "alignment_and_images_included_in_r²SCAN_eV": -0.6, "reference_sites_in_r²SCAN": [{"share": 0.5, "neighbours": "4 Zr at 2.15 to 2.27 Å", "Bader_charge_e": -1.36, "shift_from_the_mean_eV": 0.22}, {"is_this_atom's": true, "share": 0.5, "neighbours": "3 Zr at 2.05 to 2.16 Å", "Bader_charge_e": -1.3, "shift_from_the_mean_eV": -0.22}]}], "structure_in_r²SCAN": {"shape": "One Al lies on a 7-fold site of Zr, with 6 O at 1.81 to 2.17 Å. One Sr lies on a 7-fold site of Zr, with 7 O at 2.30 to 2.57 Å. Those two atoms are 3.74 Å apart.", "largest_force_eV_per_Å": 0.02, "triplet_above_the_closed_shell_at_this_structure_and_k_point_eV": 4.06, "nearest_and_most_shifted_atoms": {"columns": "atom, x, y and z (Å from the defect's middle), Bader charge (e), and initial-state shift (eV; Al 2p, O 1s, Sr 3d and Zr 3d) from its own site in the perfect crystal, or for one of the defect's own atoms from its reference", "rows": ["Al1 1.315 1.300 -0.267 +2.52 -0.65", "Sr2 -1.315 -1.300 0.267 +1.58 +0.19", "O3 0.686 -0.080 0.730 -1.44 -1.51", "O4 -0.276 2.257 -0.410 -1.41 -0.67", "O5 0.635 0.485 -1.920 -1.39 -0.58", "O6 2.422 2.646 -1.286 -1.42 -0.45", "O7 2.086 2.418 1.243 -1.43 -0.70", "O8 2.948 0.080 -1.003 -1.42 -0.76", "O9 -0.297 -3.246 -0.421 -1.29 -1.03", "O10 -2.320 0.169 -1.236 -1.35 -0.81", "O11 -0.615 -2.180 2.394 -1.30 -0.95", "O12 -2.731 0.203 1.610 -1.35 -0.66", "O13 -2.714 -2.612 -1.417 -1.36 -0.82", "O14 -3.160 -2.658 1.423 -1.36 -0.86", "O15 2.925 -0.161 1.848 -1.30 -1.32", "Zr16 -1.090 1.566 -2.292 +2.65 -0.54", "Zr17 1.037 -0.956 2.513 +2.62 -0.93"]}, "references": {"Al_Zr(-1)": "One Al lies on a 7-fold site of Zr, with 6 O at 1.86 to 2.14 Å.", "Sr_Zr(-2)": "One Sr lies on a 7-fold site of Zr, with 7 O at 2.28 to 2.47 Å."}, "primitive_cell_Å": ["5.1534 0.0000 -0.0098", "0.0000 5.2249 0.0000", "-0.8617 0.0000 5.2606"], "supercell_matrix": [[-1, -2, -1], [1, -2, 1], [-2, 1, 1]], "nearest_image_Å": 12.5}, "run_times": ["r²SCAN relaxation in VASP, with core levels and a triplet's single point, 3 runs (144 atoms): 822 to 6,053 s each on 16 vCPUs (AMD EPYC).", "r²SCAN relaxation of the perfect cell in VASP, with core levels and Bader charges (144 atoms): 405 s on 16 vCPUs (AMD EPYC).", "r²SCAN single point in VASP, and its Bader charges in critic2, 4 runs (144 atoms): 170 to 312 s each on 16 vCPUs (AMD EPYC).", "r²SCAN single points without a core hole and with each, in VASP, from a semilocal warm-up, 4 runs (144 atoms): 380 to 1,286 s each on 16 vCPUs (AMD EPYC, Intel Xeon).", "HSE06 single point without a core hole, in VASP, from a semilocal warm-up, 4 runs (144 atoms): 1,088 to 1,351 s each on 16 vCPUs (AMD EPYC, Intel Xeon).", "HSE06 single point with a core hole, in VASP, from a semilocal warm-up, 7 runs (144 atoms): 1,086 to 1,271 s each on 16 vCPUs (AMD EPYC, Intel Xeon).", "PBEsol single points without a core hole and with each, in VASP, from a semilocal warm-up, 4 runs (144 atoms): 235 to 752 s each on 16 vCPUs (AMD EPYC).", "PBEsol single point without a core hole, in VASP, from a semilocal warm-up (144 atoms): 140 s on 16 vCPUs (AMD EPYC)."]}